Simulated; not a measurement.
{"fragment": "SiH2", "formula": "SiH2", "face": "CsCl-type RuSi(110)", "about": "Part of a network of reactions for the thermal atomic layer deposition of RuSi on itself. The slab was cut from the crystal at rev-vdW-DF2's lattice (a = 2.931 Å), and is 6.3 Å thick, with its lowest 50% of atoms held and Ru and Si outermost. In rev-vdW-DF2 it had the lowest surface energy of 8 endings of 5 low-index faces that aren't polar, each in its smallest cell, at chemical potentials midway between those of the film's equilibria with its two neighbouring solids. In rev-vdW-DF2's tests of this slab with Cl, CO and an adatom, a finer k-mesh than the energies' moved an energy of adsorption by up to 0.03 eV (1.5%), a wider cell (where the site was the same) by 0.02 eV (1.1%), and more held layers by 0.04 eV (2.2%), where the percentages are of those energies' mean size. The film is taken to be this form of the crystal, though it may grow in another, or be amorphous.", "method": "Plane-wave PAW DFT. rev-vdW-DF2 made the structures and vibrations, from starts that learned potentials proposed, and r²SCAN+rVV10, optB88-vdW and RPBE are single points on those structures. optB88-vdW is close kin to rev-vdW-DF2, so their agreement shows little, and RPBE has no dispersion, so it binds large fragments too weakly. A star marks what is adsorbed. Each fragment is alone in its cell on a clean face, where a film that grows is crowded and rough. Energies are electronic, with no zero-point energy unless they say so. The slab is Ru32Si32, with its lowest 32 atoms held, in a cell of 0.97 nm² by 22.5 Å, with a dipole correction. Its k-mesh is 2×2 shifted for structures and 3×3 for energies, which are extrapolated from a Gaussian smearing of 0.2 eV. Each energy had a search for lower electronic states. rev-vdW-DF2's also tested for a magnet, and the other methods have spin only where it found one. Free molecules and solids were relaxed in rev-vdW-DF2 too, in cells and meshes of their own, and each method has one cutoff for them and the slab. Atoms count as bonded within 1.22 times the sum of their covalent radii plus 0.1 Å, and hollows of different stacking aren't told apart. Wavenumbers are with the slab held still, so by the reduced mass the stretch of a bond to one of its atoms is too low, by up to about half where that atom is much the lighter.", "search": "The learned potential PET-MAD relaxed 32 starts, which were made by docking it at random sites. It then tried 16 changes to the lowest. Another learned potential relaxed 48 more starts. DFT relaxed 3 of the proposed structures.", "known_errors": ["Against 9 binding energies of H, O and small molecules on Ru, Rh and Ir, derived from measurements, the mean absolute error was 0.33 eV (29% of the mean size) in rev-vdW-DF2, 0.49 (43%) in r²SCAN+rVV10, 0.33 (29%) in optB88-vdW and 0.29 (25%) in RPBE. In rev-vdW-DF2, all of them were too strong. RPBE's error is mostly that of NH₃ and two alkanes, which it binds too weakly or not at all. In rev-vdW-DF2, 7 differences between them of over 0.2 eV (0.61 on average) were 25% off, and 100% had the right sign. So rev-vdW-DF2 missed our pass mark (0.2 eV and 25%, with differences under 50% off and 85% right in sign). Trends between faces are barely tested. No measured case had a halogen, a precursor or a large ligand, or was on Mo or a compound.", "A random 75 early fragments were searched again, about three times as hard and from another seed. In rev-vdW-DF2 that found a state over 0.1 eV lower (3% of a mean formation energy) in 6 of them, by at most 0.8 eV. The larger ones among them had had about 50 to 65 starts on PET-MAD, where later ones have 112."], "first_starts_that_became_something_else_on_PET-MAD": {"SiH* + H*": 3, "2 H* + Si*": 1}, "formation_energy_eV": {"reaction": "SiH4(g) → SiH2* + H2(g)", "rev-vdW-DF2": -0.82, "r²SCAN+rVV10": -0.82, "optB88-vdW": -0.71, "RPBE": -0.39, "range": "0.43 eV, 63% of their mean size (0.11 eV without RPBE)", "signs": "agree"}, "in_rev-vdW-DF2": {"bonded": "Si to 2 Ru and 2 Si", "bonds_to_the_slab_Å": {"Si1–Ru(s)": [2.46, 2.46], "Si1–Si(s)": [2.91, 2.91]}, "own_bonds_Å": {"Si1–H2": 1.5, "Si1–H3": 1.5}, "bader_charge_e": 0.26, "bader_charges_e": {"Si1": 1.55, "H2": -0.65, "H3": -0.65}, "work_function_eV": {"clean": 5.14, "with_it": 5.22}, "d_band_centre_of_the_bonded_atoms_when_clean_eV": -1.33, "largest_move_of_a_slab_atom_Å": 0.09, "wavenumbers_cm-1": "95 163 311 411 481 539 950 2077 2085", "poses_and_their_eV_above_it_on_the_structures_mesh": [["Si to 2 Ru and 2 Si", 0.0], ["Si to 2 Ru and 1 Si; H to 1 Ru", 0.03], ["Si to 2 Ru and 1 Si; H to 1 Ru (×2)", 0.42]], "structure_Å": "Si1 0.00 0.00 1.91; H2 0.97 -0.69 2.83; H3 -0.97 0.69 2.83; Si(s) -1.74 1.23 -0.06; Si(s) 1.74 -1.23 -0.06; Ru(s) -0.83 -1.18 -0.08; Ru(s) 0.84 1.18 -0.08"}, "run_times": ["a search for a fragment's poses with the learned potential PET-MAD (67 atoms): 90 s on 16 vCPUs (AMD EPYC).", "relaxations with a learned potential, and not DFT (67 atoms): 6 s on one shared H100.", "rev-vdW-DF2 relaxation of a slab, 4 runs (64 to 67 atoms): 22 to 45 s each on 16 vCPUs (AMD EPYC).", "rev-vdW-DF2 single point on a slab, with a search for lower electronic states, 4 runs (64 to 67 atoms): 13 to 248 s each on 16 vCPUs (AMD EPYC).", "r²SCAN+rVV10 single point on a slab, with a search for lower electronic states, 2 runs (64 to 67 atoms): 57 to 84 s each on 16 vCPUs (AMD EPYC).", "optB88-vdW single point on a slab, with a search for lower electronic states, 2 runs (64 to 67 atoms): 23 to 25 s each on 16 vCPUs (AMD EPYC).", "RPBE single point on a slab, with a search for lower electronic states, 2 runs (64 to 67 atoms): 15 to 27 s each on 16 vCPUs (AMD EPYC).", "rev-vdW-DF2 force constants of an adsorbate by finite differences in the DFT code (67 atoms): 120 s on 16 vCPUs (AMD EPYC)."]}